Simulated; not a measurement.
{"formula": "SrMg6Sn2", "space_group": "P4/mmm", "property": "orbital make-up of the electronic states", "method": {"name": "r²SCAN, with Löwdin's projections of the states", "program": "our DFT code", "known_error": "In our tests on 61 crystals, our DFT code and VASP agreed within 0.05 eV on a centre and 1 point on a share nine times in ten, but another choice of orbitals often changes a share by 10 to 60% of itself, and typically moves a centre by 0.1 eV, or by 0.3 for an early metal's d and 0.7 for a metal's p."}, "notes": ["Our DFT code projects the states on free atoms' orbitals, made orthogonal by Löwdin's method, and our own script averages over energy, so counts and shares are approximate.", "A shell's centre is the mean energy of the middle 80% of its filled states, over all its element's atoms, and its marks are the means around their 10% and 90% points. Its count includes its share of the bonds, so a formally empty shell has one too.", "Energies are from the Fermi level, and states are counted down to −17 eV. A shell may have gaps between its marks, so its centre is a mean and needn't be a level. Weight in a distant band can pull a mark far out, and the centre too.", "Densities of states are of both spins, and are converged to about 5%, except beside narrow peaks and in dips. Those at the Fermi level are averaged over about 0.1 eV, so beside a steep edge they take in its tail.", "The empty d shell of Sr is projected on for the shares, and not for the counts.", "The d shell of Sr is wide enough to take in part of the neighbours' states, so its weight at the Fermi level can be too high.", "These states are calculated without spin–orbit coupling, which would split Sn 5p."], "caution": "Some of these results are doubtful; see the notes after them.", "values": {"filled_shells": {"Sn 5s": {"electrons_per_atom": 1.7, "centre_eV": -7.48, "lower_mark_eV": -8.9, "upper_mark_eV": -3.0}, "Sn 5p": {"electrons_per_atom": 4.0, "centre_eV": -2.36, "lower_mark_eV": -4.8, "upper_mark_eV": -0.8}}, "states_at_the_fermi_level_per_eV_per_atom": 0.3, "mean_states_per_eV_per_atom_in_ranges_from_the_fermi_level": {"−1.5 to 0 eV": 0.4, "−0.3 to 0 eV": 0.28, "0 to 0.3 eV": 0.33, "0 to 1.5 eV": 0.42}, "shares_at_the_fermi_level_percent": {"Sn 5p": 28, "Sr 4d": 9, "Sn 5s": 4, "the rest": 59}, "states_at_the_fermi_level_per_eV_per_atom_of_its_element": {"Sr 4d": 0.25, "Sn 5s": 0.048, "Sn 5p": 0.38}}, "structure": {"cell": {"a": 4.643, "c": 10.774}, "sites": [["Sr", "1a", 0, 0, 0], ["Mg", "1b", 0, 0, 0.5], ["Mg", "1d", 0.5, 0.5, 0.5], ["Mg", "4i", 0, 0.5, 0.2982], ["Sn", "2h", 0.5, 0.5, 0.1372]], "relaxed_in": "r²SCAN", "starting_structure": "a calculated one from the Alexandria database"}, "ground_state": {"method": "r²SCAN", "program": "our DFT code", "energy_above_hull_meV_per_atom": 49, "magnetic_order": "none"}, "notes_on_the_results": {"notes": ["Within 1.5 eV of the Fermi level the density of states, per eV and atom and averaged over about 0.1 eV, is highest (0.67) at −1.30 eV. Within 1.5 eV of the Fermi level it is lowest (0.27) at −0.25 eV.", "The rest of the states lies in shells that aren't named, such as most elements' outer s, or in no orbital, as between the atoms. At the Fermi level it is so large that the named shells are a poor description. Most metals' empty p shells aren't projected on, so their neighbours' counts and shares take in part of that weight."]}, "run_times": {"this_property": ["Our DFT code, r²SCAN single point with density of states, 2 runs (9 atoms, 256 k-points, 1,176-point k-mesh for the density of states): 13 to 15 s each on 16 vCPUs (AMD EPYC).", "Of these, the runs added for the analysis of the shells (methods run: r²SCAN) used 4.0 vCPU-minutes.", "Of these, the runs added for the analysis of the Fermi level (methods run: r²SCAN) used 3.5 vCPU-minutes.", "A calculation may also rest on runs that weren't added for it."]}}